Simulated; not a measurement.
{"formula": "Ag2AuTe2", "space_group": "C2/m", "property": "plasma frequency and Fermi velocity", "method": {"name": "r²SCAN+rVV10", "program": "The DFT code and BoltzTraP2 26.3.1", "known_error": "In our tests on 28 metals, its plasma frequencies missed the measured ones by 13% in the median and were mostly too high, most of all in the magnets Fe and FeSn, at 1.7 and 2.6 times the measured."}, "notes": ["BoltzTraP2 interpolated the bands from 518 irreducible k-points. The sums over the Fermi surface are at 300 K, without spin–orbit coupling. The plasma frequency is Drude's, unscreened. All electrons are taken to have one mean free path λ, which isn't calculated. Correlations that make electrons heavier are left out."], "structure": {"cell": {"a": 8.827, "b": 3.909, "c": 7.783, "beta": 116.44}, "sites": [["Ag", "4i", 0.1754, 0, 0.5772], ["Au", "2a", 0, 0, 0], ["Te", "4i", 0.5258, 0, 0.7686]], "relaxed_in": "r²SCAN+rVV10", "starting_structure": "a calculated one from the Alexandria database"}, "values": {"plasma_frequency_eV": 4.55, "rms_fermi_velocity_1e5_m_per_s": 8.0, "resistivity_times_mean_free_path_1e-16_ohm_m2": 20.6, "lowest_plasma_frequency_eV": 1.35, "highest_plasma_frequency_eV": 5.68, "resistivity_times_mean_free_path_along_best_axis_1e-16_ohm_m2": 14.3, "resistivity_times_mean_free_path_along_worst_axis_1e-16_ohm_m2": 170}, "ground_state": {"method": "r²SCAN+rVV10", "program": "dft", "energy_above_hull_meV_per_atom": 84, "magnetic_order": "none"}, "notes_on_the_results": {"notes": ["The plasma frequency is 5.68 eV along b, 5.28 along c and 1.35 normal to the bc plane, with a root mean square of 4.55. On their own k-mesh, these sums have 0.30 states per eV and atom at the Fermi level.", "The resistivity times λ is 14.3 × 10⁻¹⁶ Ω m² along c, 14.3 along b and 170 normal to the bc plane, with a harmonic mean of 20.6."]}, "run_times": {"this_property": ["r²SCAN+rVV10 single point with band energies, 3 runs (5 atoms, 400 k-points): from 8 s (bands at 518 k-points) to 11 s (bands at 320 k-points) on 16 vCPUs (AMD EPYC), summing to 28 s.", "BoltzTraP2, band interpolation and Boltzmann transport, 2 runs (5 atoms, 3 bands): 8 s (163 irreducible k-points) and 9 s (518 irreducible k-points) on 4 vCPUs (AMD EPYC).", "Together these used 8.6 vCPU-minutes."]}}